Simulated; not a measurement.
{"formula": "C13H10CuN2O4", "space_group": "P2_1", "property": "band gap and magnetic moments under pressure", "method": {"name": "r²SCAN+rVV10, from cells of slightly less and more volume with the shape and atoms relaxed, at 0 K", "program": "dft", "known_error": "In our tests of r²SCAN on nine mostly stiff crystals without moments, the gap's dE/d ln V was on average 1.0 eV from the measured one and its dE/dP 7 meV per GPa, though a soft crystal's error per GPa can be many times that, and those tests say nothing of a magnet's slopes."}, "notes": ["Its molecules, chains or layers are only weakly bound to one another, so the modulus, and any slope per GPa, is rough.", "The remaining notes are on the crystal's structure and ground state.", "r²SCAN binds monovalent Cu in oxides too weakly against divalent Cu and the metal, by about 0.1 eV for each Cu atom in our test against measurement. So it makes Cu₂O unstable against CuO and Cu, though the real one is stable.", "Without a U, the gap in r²SCAN+rVV10 of a compound with moments on an open d shell can be several times too narrow.", "r²SCAN+rVV10 can choose the wrong magnetic order, or give one to a crystal that really has none."], "caution": "Some of these results are doubtful; see the notes after them.", "values": {"gap_slope_with_pressure_meV_per_GPa": -27.1, "gap_slope_with_log_volume_eV": 0.52, "least_direct_gap_slope_with_log_volume_eV": 0.55, "log_moment_slope_with_log_volume": null, "hydrostatic_bulk_modulus_GPa": 19.1}, "structure": {"cell": {"a": 6.635, "b": 6.072, "c": 14.333, "beta": 97.74}, "sites": [["N", "2a", 0.1088, 0, 0.1148], ["N", "2a", 0.1789, 0.1164, 0.2744], ["H", "2a", 0.0547, 0.2451, 0.0137], ["H", "2a", 0.1193, 0.552, 0.1289], ["H", "2a", 0.1656, 0.7951, 0.2305], ["H", "2a", 0.1908, 0.4511, 0.3018], ["H", "2a", 0.2754, 0.8665, 0.5785], ["H", "2a", 0.274, 0.3313, 0.7557], ["H", "2a", 0.354, 0.6469, 0.701], ["H", "2a", 0.3234, 0.257, 0.9267], ["H", "2a", 0.4082, 0.572, 0.8725], ["H", "2a", 0.386, 0.8773, 0.9859], ["Cu", "2a", 0.2319, 0.967, 0.4165], ["C", "2a", 0.0832, 0.1456, 0.5696], ["C", "2a", 0.0953, 0.2114, 0.0884], ["C", "2a", 0.1281, 0.3826, 0.1525], ["C", "2a", 0.1519, 0.9642, 0.2068], ["C", "2a", 0.1677, 0.3273, 0.2469], ["C", "2a", 0.2795, 0.0282, 0.6127], ["C", "2a", 0.3095, -0.0062, 0.7171], ["C", "2a", 0.3044, 0.1656, 0.7813], ["C", "2a", 0.3468, 0.7802, 0.7511], ["C", "2a", 0.3333, 0.1233, 0.8774], ["C", "2a", 0.3775, 0.7384, 0.8473], ["C", "2a", 0.3695, 0.9099, 0.9109], ["C", "2a", 0.449, 0.1565, 0.5731], ["O", "2a", 0.0178, 0.7474, 0.3764], ["O", "2a", 0.0393, 0.1367, 0.4811], ["O", "2a", 0.4314, 0.7695, 0.3708], ["O", "2a", 0.4541, 0.1444, 0.4855]], "relaxed_in": "r²SCAN+rVV10", "starting_structure": "a measured one from the Crystallography Open Database"}, "ground_state": {"method": "r²SCAN+rVV10", "program": "dft", "energy_above_hull_meV_per_atom": 238, "band_gap_eV": 1.55, "magnetic_order": "ferromagnetic", "kind_of_order_is_decided_in_this_method": false}, "notes_on_the_results": {"notes": ["With 2% less and more volume (steps of 0.02 in ln V), and the shape and atoms relaxed, in the same magnetic order, the pressure changes by +0.42 and −0.35 GPa, which is a bulk modulus of 19.1 GPa. Each 1% of volume changes a by 0.41%, b by 0.27% and c by 0.30%, and the angles too.", "The r²SCAN+rVV10 gap changes by −13 meV when squeezed and by +8 meV when stretched, so dE/d ln V is 0.52 eV and dE/dP is −27.1 meV per GPa. The two sides differ, so that slope is rough.", "The least direct gap changes by −14 meV when squeezed and by +8 meV when stretched, so its dE/d ln V is 0.55 eV and its dE/dP is −28.7 meV per GPa. The two sides differ, so that slope is rough.", "The moments are too weak for a slope, at 0.038 μB per atom. From the squeezed cell to the stretched one, the integral of the spin density's size is 0.038, 0.038 and 0.038 μB per atom.", "Its elastic constants didn't settle whether the structure is mechanically stable, and these results are for it with its symmetry kept.", "A slope of under 1 eV in the volume is within the method's error, so even its sign is unsure.", "The remaining notes are on the crystal's structure and ground state.", "The magnetic order is undecided, since the lowest states are too close to rank with confidence."]}, "run_times": {"this_property": ["r²SCAN+rVV10 relaxation in a fixed cell, 9 runs (60 atoms, 72 k-points, spin-polarised): from 80 s (1 step) to 7.4 min (10 steps) on 16 vCPUs (AMD EPYC), summing to 36 min.", "r²SCAN+rVV10 single point with band energies, 3 runs (60 atoms, 72 k-points, bands at 29 k-points, spin-polarised): 62 s to 1.9 min each on 16 vCPUs (AMD EPYC), summing to 4.4 min.", "Together these used 11 vCPU-hours."]}}